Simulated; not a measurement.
{"formula": "WAlGe", "space_group": "Fdd2", "property": "Bader charges", "method": {"name": "r²SCAN, with Bader's analysis of the density", "program": "our DFT code", "known_error": "In our tests on over 100 crystals, our DFT code's and VASP's mean charges of an element differed by 0.01 e in the median, and by about 0.3 e at most, in perchlorates, where our DFT code's match a calculation with all the electrons."}, "notes": ["A Bader charge is not an oxidation state: in a salt it's usually smaller, and in an alloy it also counts how the atoms share the space.", "Our own script averages the atoms' charges, and gives any maximum of the density on a bond between two like atoms of a non-metal or metalloid to those atoms.", "Electrons between the atoms, as in an electride, count as an atom's unless the density has a maximum there.", "The values leave out spin–orbit coupling."], "caution": "The crystal's structure or ground state is in some doubt; see the notes after the results.", "structure": {"cell": {"a": 4.827, "b": 8.836, "c": 8.391}, "sites": [["W", "8a", 0, 0, 0], ["Al", "8a", 0, 0, 0.3381], ["Ge", "8a", 0, 0, 0.6617]], "relaxed_in": "r²SCAN", "starting_structure": "a calculated one from the Alexandria database"}, "values": {"mean_charges_e": {"W": -0.89, "Al": 1.77, "Ge": -0.88}, "mean_basin_volumes_Å3": {"W": 20.9, "Al": 6.4, "Ge": 17.4}}, "ground_state": {"method": "r²SCAN", "program": "our DFT code", "energy_above_hull_meV_per_atom": 40, "magnetic_order": "none"}, "notes_on_the_results": {"notes": ["The remaining notes are on the crystal's structure and ground state.", "Another structure of this formula, one built by analogy with a form of MoAlGe, in space group P3_212, lies 20 meV per atom below the crystal."]}, "run_times": {"this_property": ["Our DFT code, r²SCAN single point with Bader charges (6 atoms, 10×10×10 k-mesh): 42 s on 4 vCPUs (AMD EPYC)."]}}